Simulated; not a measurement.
{"material": "amorphous Sb₃₁Se₅₆S₁₃", "nominal_atomic_percent": {"S": 13.0, "Sb": 31.0, "Se": 56.0}, "how_its_cells_were_made": "A learned potential (a NEP) cooled 6 melts of about 100 atoms (starting temperature 1200 K) at 0.7 to 2.1 K/ps, under 0.3 GPa, and another, PET-MAD, annealed them. VASP, in r²SCAN+rVV10 without spin, then relaxed each glass's atoms and volume at 0 K. The melts were cooled under a load, which was chosen to bring six trial glasses near their measured densities. So fast a quench leaves more disorder than a real glass has, and the composition may really crystallise or unmix.", "cell": "Number 4 of 6. One cell's values scatter about the glass's.", "atoms_in_the_cell": {"S": 13, "Sb": 32, "Se": 57}, "structure": {"method": "A learned potential's quench, last relaxed in r²SCAN+rVV10 by our DFT code.", "cubic_cell_side_angstrom": 14.557, "positions_angstrom": {"S": [[11.13, 7.95, 6.11], [1.62, 6.96, 11.92], [4.53, 9.21, 3.81], [13.25, 5.11, 12.94], [13.84, 9.31, 2.25], [4.11, 4.37, 9.39], [7.94, 9.13, 7.59], [2.08, 1.28, 7.66], [1.34, 9.93, 5.23], [14.45, 4.45, 9.72], [12.68, 8.64, 13.43], [8.73, 7.71, 12.46], [5.28, 6.57, 7.19]], "Sb": [[11.85, 10.02, 7.22], [9.64, 7.18, 7.99], [7.86, 14.09, 3.64], [2.21, 9.34, 2.79], [13.42, 3.04, 11.42], [9.83, 11.3, 10.12], [0.32, 0.48, 13.84], [3.96, 0.99, 10.45], [13.93, 6.52, 11.05], [14.31, 6.92, 4.92], [2.44, 12.24, 0.64], [3.06, 5.45, 5.36], [1.12, 6.6, 14.29], [6.26, 4.46, 8.1], [4.97, 11.81, 3.7], [8.0, 2.86, 0.87], [3.34, 8.99, 6.16], [4.77, 5.92, 0.21], [13.11, 2.88, 6.66], [13.6, 10.58, 0.15], [10.62, 14.55, 6.07], [10.38, 4.84, 2.87], [7.58, 5.5, 12.19], [10.88, 7.23, 14.43], [7.24, 8.63, 14.16], [13.64, 10.79, 10.63], [6.79, 7.11, 5.27], [5.18, 3.17, 3.3], [6.46, 13.01, 9.43], [0.16, 14.26, 7.43], [11.66, 10.0, 3.29], [3.94, 0.18, 6.49]], "Se": [[3.07, 8.32, 0.21], [10.46, 14.13, 3.51], [1.7, 6.81, 3.13], [1.02, 6.28, 7.04], [7.25, 10.37, 10.68], [12.09, 6.62, 2.22], [8.58, 0.12, 12.71], [3.17, 12.58, 7.82], [8.56, 5.45, 6.06], [1.99, 8.81, 9.01], [4.89, 3.37, 11.21], [5.68, 0.97, 8.47], [4.89, 11.53, 1.07], [2.84, 0.04, 14.3], [2.15, 10.68, 12.18], [0.9, 12.56, 11.39], [10.58, 11.61, 12.69], [12.65, 11.46, 5.12], [2.76, 0.48, 3.44], [1.82, 12.92, 3.17], [4.78, 11.04, 7.07], [5.47, 13.81, 11.7], [10.09, 3.61, 9.5], [1.55, 3.43, 4.63], [11.0, 3.13, 0.89], [4.63, 3.1, 5.85], [9.94, 3.96, 11.78], [14.01, 4.39, 4.0], [13.11, 1.19, 8.8], [13.69, 0.72, 5.23], [11.63, 11.95, 1.33], [12.17, 12.46, 9.31], [2.64, 4.49, 0.08], [3.48, 10.13, 10.33], [10.91, 8.79, 9.87], [9.5, 9.17, 0.97], [0.29, 10.32, 8.32], [6.81, 10.92, 12.9], [10.84, 13.92, 12.69], [5.48, 5.82, 3.38], [9.13, 10.94, 7.38], [12.44, 1.48, 1.81], [1.19, 2.17, 12.07], [7.94, 0.05, 6.15], [5.2, 6.81, 12.34], [14.53, 2.32, 1.12], [10.59, 2.59, 6.12], [8.52, 5.56, 1.18], [8.93, 13.8, 9.66], [5.68, 3.25, 14.45], [13.72, 12.98, 2.0], [7.38, 6.33, 9.71], [7.51, 11.45, 3.75], [7.76, 2.7, 3.47], [11.46, 5.28, 8.65], [7.87, 0.18, 0.35], [5.1, 0.18, 2.96]]}}, "density": {"method": "The volume that VASP's r²SCAN+rVV10 gave after the learned potential's quench.", "known_error": "It was about 4% under the measured density in 32 chalcogenide glasses and films.", "g_per_cm3": 4.74}, "thermal_conductivity": {"method": "Calculated by the harmonic theory of Allen and Feldman, in r²SCAN+rVV10 without spin, by our plane-wave PAW DFT code. That relaxed the cell's atoms again at its volume, to 0.003 eV/Å, and found its force constants by perturbation theory, at 300 eV and Γ. They were interpolated to 4×4×4 wavevectors. The long-ranged forces of the Born charges are left out in this cell, where the filled and empty levels at that k-point, which may be a defect's, lie within 0.5 eV, and the levels there are smeared by 0.05 eV. A mode's diffusivity sums its couplings to the others by the heat flux, and we gave that sum's delta function a Gaussian's standard deviation of 0.35 meV, which is four spacings of the lower half of the modes. The modes have Bose–Einstein statistics, and the structure is frozen at every temperature. Anharmonicity, the long free paths of sound waves, any electrons' heat and a film's interfaces are left out.", "known_error": "It usually reads low, and it failed its check on changes. For about 35 chalcogenide glasses and films at room temperature, it gave a median of about 0.75 of the measured value, and 0.6 to 1.15 for eight in ten. Most bulk selenides read about 0.7, as did Ge₂Sb₂Te₅, the best-measured film, while one laboratory's films and two Te-rich glasses mostly read high. It followed the changes among bulk Ge–Ga–Se glasses, but among like tellurides it did worse than assuming none. Other temperatures are unchecked, and many such glasses soften or crystallise below 600 K.", "cautions": ["Some of these results are doubtful; see the notes after them."], "at_300_k_w_per_m_k": 0.152, "along_x_y_and_z_at_300_k_w_per_m_k": [0.149, 0.164, 0.142], "by_temperature_w_per_m_k": {"100 K": 0.139, "150 K": 0.147, "200 K": 0.15, "250 K": 0.151, "300 K": 0.152, "400 K": 0.153, "500 K": 0.153, "600 K": 0.153}, "notes_on_the_results": {"cautions": ["In this cell, some interpolated modes away from Γ are imaginary, and are left out."]}}, "notes_on_the_results": {"remarks": ["1 of the 6 melts showed Bragg peaks at first, and ended amorphous only when cooled again, faster."]}, "run_times": ["r²SCAN+rVV10 relaxation, perturbation theory and Allen–Feldman sums in our DFT code (102 atoms): 959 s on 16 vCPUs (AMD EPYC)."]}